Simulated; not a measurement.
{"formula": "La2Zr2O7", "space_group": "C2/m", "property": "point defect", "of": {"defect": "La on Zr's site"}, "method": {"name": "r²SCAN supercell at one k-point, searched from several starting structures in PBEsol, corrected for its size, and set against HSE06's band edges", "program": "VASP 6.6.1, with our DFT code for the band edges and the permittivity, and pydefect 0.10.1 for the correction", "known_error": "This sort of defect wasn't checked systematically, but donors' levels deeper than 0.1 eV were 0.4 eV from measured ones on average, and anion vacancies' 0.6 eV, and localised holes were up to 0.8 eV too deep; formation energies were 0.5 eV off for Schottky and Frenkel pairs, nearly all in halides, and a like calculation of neutral oxygen vacancies was 0.8 eV off."}, "notes": ["Charges from +3 to −1 were calculated, in a supercell of 55 atoms whose images lie 9.9 Å apart. There, at one mean-value k-point, away from Γ, VASP relaxed 17 defect structures with PBEsol, and then, with r²SCAN, the best at each charge that the defect held. A relaxation stops, often at its first step in the second functional, once it is predicted to gain under 4 meV more in the first or 8 meV in the second, and that gain is counted. One that runs out of steps may have up to 50 meV left. The size correction (after Kumagai and Oba) uses a static permittivity of 10.1 to 15.3 by axis.", "The remaining notes are on the crystal's structure and ground state.", "The gap in r²SCAN is typically 20 to 30% too narrow, by our tests."], "caution": "Some of these results are doubtful; see the notes after them.", "values": {"host_band_gap_eV": 5.64, "stable_charges": [2, 1, 0, -1], "transition_levels": [{"charges": "+2/+1", "above_valence_band_eV": 0.78, "below_conduction_band_eV": 4.86}, {"charges": "+1/0", "above_valence_band_eV": null, "below_conduction_band_eV": null}, {"charges": "0/-1", "above_valence_band_eV": 1.47, "below_conduction_band_eV": 4.17, "kind": "hole localised at the defect"}], "formation_energy_with_fermi_level_at_valence_band_top_eV": {"+2": 0.44, "+1": 1.22, "0": 2.03, "-1": 3.49}, "formation_energy_with_fermi_level_in_mid_gap_eV": 0.68, "growth_for_these_energies": {"favours_the_defect": "most", "chemical_potentials_from_elements_at_0_K_eV": {"La": -7.72, "Zr": -9.03}, "in_equilibrium_with": ["the phases into which the crystal would decompose, in its place", "O₂ gas at 1000 K and 1 bar", "solid ZrO₂ from the Materials Project", "solid La₄Zr₃O₁₂ (structure by analogy)"]}, "opposite_growth": {"chemical_potentials_from_elements_at_0_K_eV": {"La": -1.24, "Zr": -0.4}, "in_equilibrium_with": ["the phases into which the crystal would decompose, in its place", "solid ZrO₂ from the Materials Project", "solid La₄Zr₃O₁₂ (structure by analogy)", "solid ZrO (structure by analogy)"], "adds_to_formation_energy_eV": 2.16}, "unpaired_electrons": {"+2": 1, "+1": 0, "0": 1, "-1": 0}, "capture_of_a_carrier": {"charge_before": 0, "captures": "electron", "zero_phonon_line_eV": 4.17, "relaxation_energy_eV": 1.47, "mean_phonon_energy_meV": 54, "huang_rhys_factor": 27.5, "classical_barrier_to_nonradiative_capture_eV": 1.24, "emission_peak_if_radiative_eV": 2.7, "emission_width_at_300_K_eV": 0.75}}, "structure": {"cell": {"a": 7.189, "b": 10.04, "c": 5.651, "beta": 100.51}, "sites": [["La", "4g", 0, 0.3072, 0], ["Zr", "4i", 0.2531, 0, 0.4023], ["O", "2c", 0, 0, 0.5], ["O", "4i", 0.4412, 0, 0.7195], ["O", "8j", 0.2327, 0.1642, 0.2057]], "relaxed_in": "r²SCAN", "starting_structure": "a calculated one from the Alexandria database"}, "ground_state": {"method": "r²SCAN", "program": "our DFT code", "energy_above_hull_meV_per_atom": 156, "magnetic_order": "none"}, "notes_on_the_results": {"notes": ["Aligned by the mean electrostatic potential, HSE06's valence-band top lies 0.69 eV below r²SCAN's, and its conduction-band bottom 0.34 eV above r²SCAN's, whose gap is 4.61 eV with the supercell's settings. Unless it is said below, a deep level stays put while those edges move, so its depth changes by that edge's shift.", "The level (+1/0) isn't settled, since if the localised hole comes out too deep, it comes out too near the valence band. The crossing (+1/−1) doesn't depend on that, and lies 1.14 eV above the valence-band top. At the level (0/−1) the hole is localised on a pair of O that were 2.99 Å apart. Its energy is taken from the orbital that it empties, in the distorted cell with that orbital filled, since r²SCAN would spread it out, and moves with the valence-band top from r²SCAN to HSE06.", "At a charge of −1, it has 5 O at 2.19 to 2.63 Å, where Zr had 5 O at 1.98 to 2.42 Å. At a charge of +1, it has 5 O at 2.17 to 2.61 Å, where Zr had 5 O at 1.98 to 2.42 Å, and lies 0.8 Å off the site, and one O atom has moved 1.4 Å off its site, and two O have formed a bond of 1.46 Å. At a charge of +2, with one unpaired electron and 90% of the atoms' spin on two O, it has 4 O at 2.14 to 2.55 Å, where Zr had 4 O at 1.98 to 2.04 Å (of which 1 O is now 2.62 Å away), and lies 1.0 Å off the site, and one O atom has moved 1.5 Å off its site, and two O have formed a bond of 1.34 Å. At a charge of 0 the defect has the localised hole. It is shared by two O, which close from 2.99 to 2.34 Å and hold 45% and 36% of its orbital.", "These energies put the crystal 99 meV per atom above its competing phases of other formulas, so it is taken as level with them, which narrows the chemical potentials' range or fixes them.", "At a charge of 0 the defect can capture an electron from the conduction-band bottom, which frees 4.17 eV. The atoms then move, by 4.7 amu^½ Å in mass-weighted distance, and give 1.47 eV to phonons, so the emission peaks at 2.70 eV. Of that relaxation, 0.36 eV is the correction for the cell's size, mostly for the ions' polarisation beyond it. The motion and its forces are only those within the cell. By the forces that set off that motion, the phonons' mean energy is 54 meV, and so the Huang–Rhys factor is 27. That makes the band 0.66 eV wide at half its height in the cold, and 0.75 eV at 300 K. The two states' parabolas cross 1.2 eV up, which is the classical barrier to capture without light. Any error in HSE06's gap passes into these energies. Stiff modes rule the phonons' mean energy, so the Huang–Rhys factor is a lower bound. In our tests in GaN, this method's emission peaks were 0.15 to 0.9 eV too low.", "Where La has a partly filled d or f shell, its levels are less sure, since r²SCAN misplaces such a shell. Much of the conduction-band bottom lies on La, whose 4f levels r²SCAN misplaces, so the defect's levels are less sure than usual.", "By this method a hole also traps itself in the perfect crystal, by 0.74 eV, so no more than the rest of its depth binds it to the defect.", "These numbers aren't settled, and are only for information. Counted from the valence-band top, the runs put the level (+1/0) at 0.81 eV.", "O₂ is taken as no richer than at 1000 K and 1 bar, and all else is at 0 K. With the Fermi level less than 2.14 eV below the conduction-band bottom its energy is below zero, so it would form until it had pushed the Fermi level back. No growth is in equilibrium with so unstable a crystal. Its own atoms' chemical potentials are on average 0.10 eV higher than those that are used, and one element's may be many times that, which would shift the formation energies, but not the levels.", "By this method, the last hole at a charge of +2 is bound hardly more deeply, if at all, than one that traps itself in the perfect crystal, which gains 0.74 eV with its self-interaction avoided. So it may belong or pass to the host, and that charge may not be stable. The charge +1 is stable by only 0.02 eV, which is within this method's error, so it may not be stable at all. This La has no valence electron left to give once the defect's charge is −1, so at +1 the further holes are on the host's atoms. Only the nearest neighbours are listed, so longer bonds may be left out. HSE06 often makes so wide a gap too narrow, by a few tenths of an eV or, in the widest, by over 2 eV, so levels may lie further from one edge or both than is given, and one just inside the true gap may be missed. The edges' error also passes into the formation energies of charged states, and of those with a shallow or localised carrier.", "The remaining notes are on the crystal's structure and ground state.", "The crystal lies 156 meV per atom above another structure of this formula, a measured one (COD 2002248) in space group Fd-3m."]}, "run_times": {"this_property": ["Our DFT code, r²SCAN single point (11 atoms, 48 k-points): 8 s on 4 vCPUs (AMD EPYC).", "Our DFT code, HSE06 single point with band energies (11 atoms, 30 k-points, bands at 3 k-points): 62 s on 16 vCPUs (AMD EPYC).", "Our DFT code, r²SCAN single point with band energies (11 atoms, 80 k-points, bands at 4 k-points): 9 s on 4 vCPUs (AMD EPYC).", "Our DFT code, r²SCAN DFPT Γ-point phonons, permittivity and Born charges with their ground state (11 atoms, 48 k-points, further k-points of its own for the field's response): 24 s on 16 vCPUs (AMD EPYC).", "pydefect, finite-size charge corrections, 25 runs: 2 to 3 s each on 4 vCPUs (AMD EPYC), summing to 60 s.", "Its runs, timed or not, include those on the perfect crystal, and any on an element, but not those behind its hull of competing phases."]}}